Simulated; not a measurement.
{"film": "hydrogenated amorphous silicon nitride (SiN:H) with 20% H", "guest": "Be", "charge": "0", "method": "Plane-wave PAW DFT in our DFT code, at Γ, in fixed periodic cells with one added atom of the guest. Many starts were proposed by a learned potential, and r²SCAN found every structure here, with a cutoff of 330 eV, coarse grids and a held total spin. Energies are single points at those structures, with a free spin and the program's search for lower electronic states, in r²SCAN, r²SCAN+rVV10 and PBEsol at 570 eV, and in HSE06 and DD-PBE0 at 510 eV. (The cutoffs are smooth, and the program's warnings quote their upper ends, 10% higher.) Another method may prefer another site, spin or path than r²SCAN's. DD-PBE0 is PBE0 with 1/ε∞ of exact exchange, here 0.28. A full shell with a wide gap was tested for a magnetic state only in r²SCAN. There is no spin–orbit coupling, and no thermal or zero-point term. A cell's highest filled and lowest empty Kohn–Sham levels are given where they lie at the guest, shifted for its images, which can put them outside the gap.", "cells": "The film is modelled by 5 periodic cells, with no surface, which were chosen from 12 for a low energy and a wide gap. Each was built from chosen groups, with no dangling bond, by Wooten, Winer and Weaire's bond switching on our own rough springs, at a chosen 2.5 g/cm³, so its chemistry is assumed, and a deposited film has more defects. The learned potential PET-MAD-S 1.6 then relaxed each, with or without a brief anneal, and kept whichever of 40 or more local disturbances lowered it, and r²SCAN+rVV10 relaxed it to zero stress. This record uses 4 of them. Once relaxed, the fourth has one twofold N.", "check_against_measurements": "This film and charge haven't been checked. In the method's main check, which it missed, singly charged ions' barriers in SiO₂ and As₂Se₃ were about a quarter too low. Six looser comparisons were from 56% too low to 31% too high, and four disputed or doubtful measurements were missed by factors of 2 to 9.", "known_errors": "Cells' barriers scatter by a median 21% of their mean. A missed chain leaves a barrier too high, and a missed site too low. Searched twice as hard from another seed, 11 barriers under 2.8 eV moved by a mean of 7% (37% at worst). Higher ones are usually too high: 11 moved by a mean of 12% (39% at worst), mostly downwards. The RPA, at r²SCAN's structures, differed from 113 full shells' barriers by a mean of 4%, and VASP's r²SCAN from 14 barriers by 1%. In cells four times as large, 9 barriers at charge +1 moved by a mean of 1.4%, and 3 other saddles weren't found again. Real films have rarer and deeper traps, and other defects, than a few small cells do.", "film_alone": {"atoms_in_a_cell": {"Si": 44, "N": 62, "H": 26}, "density_g_per_cm3": 2.55, "r²SCAN_permittivity_at_Γ_as_a_median_of_three_cells": {"static": 6.71, "optical": 3.53}, "gap_at_Γ_eV": {"r²SCAN": 4.3, "r²SCAN+rVV10": 4.19, "PBEsol": 3.71, "HSE06": 5.17, "DD-PBE0": 6.19}, "flaws_summed_over_these_cells": {"N with 4 bonds": 1, "N with 2 bonds": 1}}, "definitions": "A cell's barrier is the highest top on the lowest chain of hops found that takes the guest from its lowest site to a site at least 10 Å away, and counts from the lowest site. The search, in r²SCAN, pulled the guest from the low sites in many directions, ran elastic bands between some of them, converged the saddles that mattered, and relaxed to both sides of each. The other methods were run only at the first site and r²SCAN's one or two highest tops, so they can miss their own highest. It's that atom's own barrier, with no field and no other defect. The charge is the whole cell's, and the barrier has no correction for its images. The film's strain energy is that of its atoms as they stand, with the guest taken away, over the untouched film. Its lasting change compares the last site with the first, each emptied and relaxed. Two of the film's atoms count as bonded up to 0.33 Å over their covalent radii's sum, unless both are Si, Ge, B or P and they share two or more N, O or C neighbours. A bond is listed as broken or made only if their distance also changes by over 0.5 Å, and a metal's contacts with metals, Si or Ge aren't listed.", "this_charge's_mean_energy_over_the_stablest_at_mid-gap_eV": {"r²SCAN": 0.0, "HSE06": 0.0}, "methods_spread_percent_of_r²SCAN's": 11, "methods_agree_on_the_cells'_order": true, "rates": {"about": "log₁₀ of the rate a second of such a move, from each method's mean barrier, with an assumed prefactor of 10¹³ a second, no field, and the film and the charge unchanged. An error of 0.2 eV is 1.5 powers of ten at 400 °C.", "100 °C": {"r²SCAN": -27.2, "r²SCAN+rVV10": -27.0, "PBEsol": -24.5, "HSE06": -28.2, "DD-PBE0": -28.9, "r²SCAN's_slowest_and_fastest_cells": [-37.9, -17.9]}, "400 °C": {"r²SCAN": -9.3, "r²SCAN+rVV10": -9.2, "PBEsol": -7.8, "HSE06": -9.8, "DD-PBE0": -10.2, "r²SCAN's_slowest_and_fastest_cells": [-15.2, -4.1]}}, "by_cell": {"cell 1": {"search": "10 paths that a learned potential proposed, 318 pulls (60 of them drawing together atoms of the film that had lost a bond) and 13 bands met 212 sites and 48 converged saddles, in 13,433 force calls, of which the last 3,839 gained little or nothing.", "r²SCAN": {"lowest_site": {"film's_bonds_changed": {"broken": {"N–H": 1}, "made": {"Si–H": 1}}, "neighbours_Å": "N 1.72, N 1.79, N 1.89, N 1.93", "guest's_Bader_charge_e": 1.73, "cell's_moment_μB": 0, "film's_strain_energy_eV": 6.51, "atoms_within_3.6_Å_of_the_guest_xyz": "N 1.14 -0.94 0.87; N -0.31 1.55 0.84; N 0.89 1.03 -1.31; N -1.78 -0.39 -0.62; H 1.73 1.07 -0.70; Si 0.04 2.46 -0.64; Si -1.86 1.11 1.83; Si 2.27 -1.69 -0.16; Si 1.15 1.92 1.83; N 1.59 -1.58 -1.84; Si -2.49 1.23 -0.86; H -1.41 -2.42 1.02; Si 1.32 -0.73 2.59; Si 1.60 -0.01 -2.57; N -2.02 -0.55 2.29; H -0.94 -2.86 -0.79; Si -2.62 -1.55 0.72; Si -2.00 -1.37 -2.11; N 0.68 0.80 3.05; N -1.49 2.54 -1.36; N 2.72 1.65 0.81; N -1.00 -2.70 -1.80; N -3.15 1.52 0.73"}, "highest_top": {"distance_from_the_lowest_site_Å": 8.1, "film's_bonds_changed_since_then": {"broken": {"Si–H": 1, "N–H": 1}, "made": {"N–H": 1}}, "neighbours_Å": "H 1.46, H 1.50, N 1.73, N 1.73", "guest's_Bader_charge_e": 1.7, "cell's_moment_μB": 0, "film's_strain_energy_eV": 6.44, "atoms_within_3.6_Å_of_the_guest_xyz": "H -1.11 0.93 0.18; H -1.28 0.06 0.77; N 1.61 0.41 0.49; N 0.44 -1.24 -1.13; N -0.91 -1.16 1.09; Si 2.01 -1.22 -0.23; Si -1.00 -2.15 -0.32; Si 2.06 1.70 -0.71; Si 1.45 0.82 2.25; Si 0.29 -1.83 2.11; N 1.63 0.95 -2.22; H 0.34 1.77 2.29; Si 0.85 -0.60 -2.74; N 1.53 -2.34 0.98; H 1.17 2.85 -0.64; N -2.35 -1.65 -1.33; N 0.99 -0.64 3.09; N -0.70 -0.62 -3.44; N -0.65 2.56 -2.42"}, "hops": [{"top_eV": 1.91, "neighbours_at_the_top_Å": "H 1.51, H 1.56, N 1.65, N 1.77", "next_site_eV": 0.49, "neighbours_there_Å": "H 1.37, N 1.60, N 1.88, N 1.91, Si 2.28", "guest_moves_Å": 3.5, "film's_largest_move_Å": 2.1, "lesser_sites_passed": 4}, {"top_eV": 1.68, "neighbours_at_the_top_Å": "H 1.48, H 1.48, N 1.57, N 1.75, N 1.82", "next_site_eV": 0.65, "neighbours_there_Å": "N 1.55, N 1.61, N 1.77", "guest_moves_Å": 0.9, "film's_largest_move_Å": 2.2, "lesser_sites_passed": 1}, {"top_eV": 1.58, "neighbours_at_the_top_Å": "H 1.43, H 1.48, N 1.62, N 1.68, N 1.77", "next_site_eV": 0.68, "neighbours_there_Å": "H 1.35, N 1.59, N 1.90", "guest_moves_Å": 3.0, "film's_largest_move_Å": 3.4, "lesser_sites_passed": 2}, {"top_eV": 1.86, "neighbours_at_the_top_Å": "H 1.36, N 1.81, N 1.88", "next_site_eV": 1.27, "neighbours_there_Å": "H 1.35, N 1.81, N 1.82, N 1.85", "guest_moves_Å": 1.9, "film's_largest_move_Å": 0.9, "lesser_sites_passed": 1}, {"top_eV": 2.29, "neighbours_at_the_top_Å": "H 1.46, H 1.50, N 1.73, N 1.73", "next_site_eV": 0.57, "neighbours_there_Å": "H 1.37, N 1.72, N 1.86, N 1.89", "guest_moves_Å": 0.1, "film's_largest_move_Å": 2.8}, {"top_eV": 1.95, "neighbours_at_the_top_Å": "H 1.29, N 1.53", "next_site_eV": 1.72, "neighbours_there_Å": "H 1.33, N 1.61, N 1.75", "guest_moves_Å": 3.6, "film's_largest_move_Å": 5.2, "lesser_sites_passed": 1}], "film's_bonds_changed_at_the_end": {"broken": {"Si–H": 1, "N–H": 1}, "made": {"N–H": 1}}, "lasting_change_in_the_film_eV": 1.55}}, "cell 2": {"search": "9 paths that a learned potential proposed, 325 pulls (50 of them drawing together atoms of the film that had lost a bond) and 17 bands met 205 sites and 57 converged saddles, in 16,282 force calls, of which the last 7,556 gained little or nothing.", "r²SCAN": {"lowest_site": {"film's_bonds_changed": {"broken": {"N–H": 1}, "made": {"Si–H": 1}}, "neighbours_Å": "H 1.62, N 1.69, N 1.71, N 1.76", "guest's_Bader_charge_e": 1.73, "cell's_moment_μB": 0, "film's_strain_energy_eV": 5.87, "atoms_within_3.6_Å_of_the_guest_xyz": "H -0.58 -1.28 0.81; N 1.21 0.66 0.98; N -1.60 0.57 -0.22; N 0.78 -0.72 -1.41; H -1.74 1.05 0.68; Si -1.97 -1.53 0.18; Si 2.06 -0.51 1.87; Si 1.67 0.67 -2.22; Si 1.97 2.05 0.32; Si 2.01 -1.96 -0.86; N -1.71 -1.87 -1.51; Si -0.45 -1.45 -2.57; N 2.04 -2.06 0.87; Si -2.46 1.58 -1.32; N 2.74 1.41 -1.10; H -3.27 -0.98 0.65; H -1.33 -0.17 3.24; N 0.97 3.37 -0.16; N 0.81 2.02 -2.82"}, "highest_top": {"distance_from_the_lowest_site_Å": 10.0, "film's_bonds_changed_since_then": {"broken": {"Si–N": 1, "Si–H": 1}, "made": {"Si–H": 1}}, "neighbours_Å": "N 1.47, N 1.55", "guest's_Bader_charge_e": 1.71, "cell's_moment_μB": 0, "film's_strain_energy_eV": 6.16, "atoms_within_3.6_Å_of_the_guest_xyz": "N 1.09 0.98 0.08; N -0.95 -0.67 -1.03; Si -1.12 -2.09 0.15; Si 1.97 0.44 -1.35; H 0.47 -1.58 1.82; Si -2.17 0.62 -1.21; N 0.31 -2.33 1.14; H -2.04 -1.45 1.11; Si 2.03 1.24 1.51; N -1.18 1.87 -1.81; N 2.61 -1.06 -0.87; Si -0.24 -0.42 -3.06; N 1.33 0.25 -2.90; N -3.08 1.15 0.15; H 0.16 1.98 2.77; N 2.95 -0.24 1.76; N 1.08 1.59 2.95"}, "hops": [{"top_eV": 1.66, "neighbours_at_the_top_Å": "H 1.33, N 1.53", "next_site_eV": 1.19, "neighbours_there_Å": "H 1.38, N 1.62, N 1.81", "guest_moves_Å": 2.6, "film's_largest_move_Å": 2.7, "lesser_sites_passed": 1}, {"top_eV": 2.91, "neighbours_at_the_top_Å": "H 1.35, H 1.50, N 1.69", "next_site_eV": 2.42, "neighbours_there_Å": "H 1.36, H 1.73, N 1.74, N 1.75", "guest_moves_Å": 2.2, "film's_largest_move_Å": 2.2}, {"top_eV": 2.71, "neighbours_at_the_top_Å": "H 1.37, N 1.78, N 1.98", "next_site_eV": 1.7, "neighbours_there_Å": "H 1.35, N 1.66, N 1.70", "guest_moves_Å": 1.4, "film's_largest_move_Å": 1.5, "lesser_sites_passed": 1}, {"top_eV": 2.98, "neighbours_at_the_top_Å": "H 1.38, N 1.78, N 1.93, N 2.16", "next_site_eV": 2.16, "neighbours_there_Å": "H 1.38, N 1.72, N 1.84, N 1.94", "guest_moves_Å": 2.3, "film's_largest_move_Å": 1.8, "lesser_sites_passed": 3}, {"top_eV": 2.79, "neighbours_at_the_top_Å": "H 1.57, N 1.59, N 1.69, N 2.03", "next_site_eV": 1.46, "neighbours_there_Å": "N 1.67, N 1.72, N 1.73, N 1.83", "guest_moves_Å": 2.3, "film's_largest_move_Å": 3.6, "lesser_sites_passed": 2}, {"top_eV": 3.08, "neighbours_at_the_top_Å": "N 1.47, N 1.55", "next_site_eV": 2.11, "neighbours_there_Å": "N 1.49, N 1.64, N 1.67, Si 2.19", "guest_moves_Å": 2.8, "film's_largest_move_Å": 1.2}], "film's_bonds_changed_at_the_end": {"broken": {"Si–N": 1, "Si–H": 1}, "made": {"Si–H": 1}}, "lasting_change_in_the_film_eV": -0.08}}, "cell 3": {"search": "9 paths that a learned potential proposed, 1331 pulls (358 of them drawing together atoms of the film that had lost a bond) and 34 bands met 737 sites and 112 converged saddles, in 63,878 force calls, of which the last 7,496 gained little or nothing.", "r²SCAN": {"lowest_site": {"film's_bonds_changed": {"broken": {"Si–N": 10, "Si–H": 1, "N–H": 2}, "made": {"Si–N": 10, "Si–H": 2, "N–H": 1}}, "neighbours_Å": "N 1.58, N 1.63, N 1.77", "guest's_Bader_charge_e": 1.72, "cell's_moment_μB": 0, "film's_strain_energy_eV": 1.35, "atoms_within_3.6_Å_of_the_guest_xyz": "N 0.72 0.26 1.38; N -0.65 -1.31 -0.73; N -0.80 1.22 -1.00; Si -1.80 -0.25 -1.42; H -0.89 -2.06 0.76; H 1.12 -2.15 0.56; Si 1.41 -1.26 1.69; H 1.46 -0.84 -2.07; Si -1.49 2.21 0.32; Si 0.53 1.34 -2.32; H -2.29 1.26 1.11; N 0.94 -0.23 -2.70; Si 0.82 1.73 2.25; H 2.82 0.81 0.65; N -0.31 2.69 1.41; Si -0.01 -2.69 -1.48; H -3.18 0.28 0.37; N 3.20 0.34 -0.17; N -3.23 -0.19 -0.53; N -1.32 -2.74 1.40; H 1.45 -2.79 -1.27; N 1.85 2.30 -1.78; N 0.59 -1.83 3.03; H -2.27 -2.38 1.45"}, "highest_top": {"distance_from_the_lowest_site_Å": 3.7, "film's_bonds_changed_since_then": {"broken": {"N–H": 1}, "made": {"N–H": 1}}, "neighbours_Å": "N 1.70, N 1.97, N 2.03, N 2.17, Si 2.19, Si 2.41", "guest's_Bader_charge_e": 1.72, "cell's_moment_μB": 0, "film's_strain_energy_eV": 3.14, "atoms_within_3.6_Å_of_the_guest_xyz": "N 1.00 1.08 0.85; N 1.14 -1.46 0.69; N -1.84 -0.23 0.83; N 1.66 0.07 -1.39; Si 2.17 -0.06 0.24; N -1.30 -0.35 -1.86; H 0.98 0.92 1.89; Si -1.90 -1.37 -0.55; N -0.09 2.10 -1.33; Si 0.21 2.57 0.34; Si -1.64 1.40 -1.90; Si 0.59 -1.58 2.40; N -0.88 -2.80 -0.35; Si 0.87 -2.79 -0.46; Si 1.61 1.71 -1.91; N -1.24 2.51 1.24; Si -2.54 1.49 0.93; H -0.16 0.48 3.09; N 0.71 -0.04 3.14; N 1.18 -2.39 -2.12; N -1.06 -2.20 2.45; N -2.93 1.71 -0.74; Si -2.30 -1.00 2.40; Si 2.20 -1.07 -2.60"}, "hops": [{"top_eV": 2.33, "neighbours_at_the_top_Å": "N 1.53, H 1.62, N 1.66", "next_site_eV": 0.7, "neighbours_there_Å": "N 1.56, N 1.62, N 1.79", "guest_moves_Å": 0.1, "film's_largest_move_Å": 3.7, "lesser_sites_passed": 1}, {"top_eV": 1.94, "neighbours_at_the_top_Å": "N 1.55, N 1.64", "next_site_eV": 0.83, "neighbours_there_Å": "N 1.62, N 1.67, H 1.78, N 1.80", "guest_moves_Å": 1.5, "film's_largest_move_Å": 1.5}, {"top_eV": 3.77, "neighbours_at_the_top_Å": "N 1.70, N 1.97, N 2.03, N 2.17, Si 2.19, Si 2.41", "next_site_eV": 0.89, "neighbours_there_Å": "N 1.69, N 1.70, N 1.78, N 1.98, Si 2.11", "guest_moves_Å": 5.5, "film's_largest_move_Å": 1.4, "lesser_sites_passed": 3}, {"top_eV": 1.69, "neighbours_at_the_top_Å": "N 1.64, N 1.87, N 2.22, N 2.26", "next_site_eV": 0.76, "neighbours_there_Å": "N 1.50, N 1.67, N 1.73", "guest_moves_Å": 2.5, "film's_largest_move_Å": 0.4, "lesser_sites_passed": 1}, {"top_eV": 1.04, "neighbours_at_the_top_Å": "N 1.50, N 1.67, N 2.11", "next_site_eV": 0.19, "neighbours_there_Å": "N 1.57, N 1.73, N 1.76", "guest_moves_Å": 1.5, "film's_largest_move_Å": 0.8}, {"top_eV": 2.9, "neighbours_at_the_top_Å": "N 1.62, N 1.64, N 2.03, Si 2.37", "next_site_eV": 2.84, "neighbours_there_Å": "H 1.42, N 1.60, N 1.65", "guest_moves_Å": 4.3, "film's_largest_move_Å": 1.6, "lesser_sites_passed": 1}], "film's_bonds_changed_at_the_end": {"broken": {"N–H": 1}, "made": {"N–H": 1}}, "lasting_change_in_the_film_eV": -0.33}}, "cell 4": {"search": "9 paths that a learned potential proposed, 170 pulls (42 of them drawing together atoms of the film that had lost a bond) and 15 bands met 171 sites and 39 converged saddles, in 10,745 force calls, of which the last 3,793 gained little or nothing.", "r²SCAN": {"lowest_site": {"film's_bonds_changed": {"broken": {"N–H": 1}}, "neighbours_Å": "H 1.38, N 1.65, N 1.68", "guest's_Bader_charge_e": 1.7, "cell's_moment_μB": 0, "film's_strain_energy_eV": 4.9, "atoms_within_3.6_Å_of_the_guest_xyz": "H -0.90 1.04 -0.13; N 0.00 -1.19 1.15; N 1.23 -0.23 -1.12; Si 0.91 -2.38 0.22; H 0.01 2.42 -1.10; Si 2.66 -0.27 -0.12; Si -0.10 -0.64 2.76; H -2.53 1.24 -0.51; N 2.62 0.98 1.03; Si 1.18 -1.32 -2.42; N 2.55 -1.89 0.55; N 0.88 -2.81 -1.54; H -2.38 -1.99 -1.33; N 1.08 0.64 3.18; N -1.69 0.05 3.13"}, "highest_top": {"distance_from_the_lowest_site_Å": 9.9, "film's_bonds_changed_since_then": {"broken": {"N–H": 1}, "made": {"Si–H": 2, "Si–N": 1, "N–H": 1}}, "neighbours_Å": "N 1.62, N 1.81, N 2.05, N 2.20", "guest's_Bader_charge_e": 1.74, "cell's_moment_μB": 0, "film's_strain_energy_eV": 7.45, "atoms_within_3.6_Å_of_the_guest_xyz": "N 0.16 0.92 1.33; N 0.86 -1.25 -0.98; N -1.59 0.14 -1.28; H -0.19 0.43 2.14; N 0.89 1.25 -1.58; N -1.43 -1.56 1.13; Si -0.76 -1.37 -1.83; Si -0.81 1.75 -1.67; H -0.85 -1.46 1.96; Si 1.96 -0.13 -1.91; H 1.44 2.05 -1.27; Si -0.64 2.58 1.25; N -1.28 2.73 -0.34; H 0.86 2.91 0.80; Si 1.65 1.93 1.91; Si 1.59 -2.85 -0.35; N 2.77 1.65 0.66; Si -1.03 -3.10 0.43; N -1.36 -2.87 -1.23; N 0.59 -3.24 0.97; Si -3.43 0.15 -0.70"}, "hops": [{"top_eV": 1.18, "neighbours_at_the_top_Å": "H 1.33, N 1.52", "next_site_eV": 0.44, "neighbours_there_Å": "H 1.38, N 1.61, N 1.77", "guest_moves_Å": 2.4, "film's_largest_move_Å": 2.9, "lesser_sites_passed": 1}, {"top_eV": 2.44, "neighbours_at_the_top_Å": "H 1.46, H 1.49, H 1.55, N 1.59, N 1.77", "next_site_eV": 1.85, "neighbours_there_Å": "H 1.59, N 1.59, N 1.63, H 1.80", "guest_moves_Å": 2.3, "film's_largest_move_Å": 2.8, "lesser_sites_passed": 1}, {"top_eV": 2.41, "neighbours_at_the_top_Å": "H 1.46, H 1.52, H 1.57, N 1.65, N 1.69", "next_site_eV": 1.01, "neighbours_there_Å": "H 1.38, N 1.69, N 1.74, H 1.80", "guest_moves_Å": 0.4, "film's_largest_move_Å": 2.7}, {"top_eV": 2.04, "neighbours_at_the_top_Å": "H 1.36, H 1.45, N 1.77", "next_site_eV": 1.21, "neighbours_there_Å": "H 1.39, N 1.77, N 1.83, N 2.01", "guest_moves_Å": 3.5, "film's_largest_move_Å": 3.0, "lesser_sites_passed": 1}, {"top_eV": 2.66, "neighbours_at_the_top_Å": "H 1.36, H 1.48, N 1.77", "next_site_eV": 0.37, "neighbours_there_Å": "H 1.39, N 1.73, N 1.74, N 1.81", "guest_moves_Å": 3.4, "film's_largest_move_Å": 2.1, "lesser_sites_passed": 1}, {"top_eV": 2.8, "neighbours_at_the_top_Å": "N 1.62, N 1.81, N 2.05, N 2.20", "next_site_eV": 2.23, "neighbours_there_Å": "N 1.62, N 1.70, N 1.76", "guest_moves_Å": 3.4, "film's_largest_move_Å": 1.7, "lesser_sites_passed": 1}], "film's_bonds_changed_at_the_end": {"broken": {"N–H": 1}, "made": {"Si–H": 2, "Si–N": 1, "N–H": 1}}, "lasting_change_in_the_film_eV": 5.05}}}, "doubts": ["Some of these results are doubtful; see the notes after them."], "notes_on_the_results": {"doubts": ["In cell 1 the guest leaves the film damaged, so a lower way probably exists, which may be a collective one.", "In the single step over the highest top in cell 1, one of the film's atoms moves 2.8 Å, and the guest only 0.1 Å. That may be what frees the guest, or a lower chain may avoid it.", "At the lowest site in cell 4, the guest binds to or undoes a flaw of the cell's own (N with 2 bonds), which may hold some of the charge, and may be rarer in a real film.", "In cell 4 the guest leaves the film damaged, so a lower way probably exists, which may be a collective one."]}, "run_times": ["further relaxations at one charge, in r²SCAN at the searches' cutoff, in our DFT code, 4 runs (133 atoms): 844 to 2,015 s each on 8 vCPUs (AMD EPYC, Intel Xeon).", "a stretch of the search for hops, in r²SCAN at the searches' cutoff, in our DFT code, 16 runs (133 atoms): 4 to 8,313 s each on 16 vCPUs (AMD EPYC, Intel Xeon).", "searches for saddles and their ends with a learned potential, and not DFT, 8 runs (133 atoms): 552 to 880 s each on one shared H100.", "saddles from proposed paths, in r²SCAN at the searches' cutoff, in our DFT code, 4 runs (133 atoms): 6,090 to 11,051 s each on 8 vCPUs (Intel Xeon).", "bands that could complete a lower chain, in r²SCAN at the searches' cutoff, in our DFT code, 2 runs (133 atoms): 28 to 53 s each on one H100.", "single points in r²SCAN, with the search for lower states, in our DFT code, 16 runs (132 to 133 atoms): 37 to 1,283 s each on 8 vCPUs (AMD EPYC, AMD EPYC 9755, Intel Xeon).", "single points in r²SCAN, then r²SCAN+rVV10, then PBEsol, with the search for lower states, in our DFT code, 10 runs (133 atoms): 87 to 299 s each on 8 vCPUs (AMD EPYC, Intel Xeon).", "single points in HSE06, then DD-PBE0, with the search for lower states, in our DFT code, 10 runs (133 atoms): 13 to 15 s each on one H100.", "relaxations of the film with the guest taken out, in r²SCAN at the searches' cutoff, in our DFT code, 4 runs (132 atoms): 320 to 1,419 s each on 4 vCPUs (AMD EPYC 9755, Intel Xeon).", "a stretch of the search for hops, in r²SCAN at the searches' cutoff, in our DFT code (133 atoms): 3,774 s on one H100."]}